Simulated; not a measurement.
{"formula": "Hg2Mo2O7", "space_group": "P-1", "property": "large polarons", "method": {"name": "r²SCAN, by Fröhlich's model and Feynman's solution of it, from the band masses, the Born charges and the vibrations at Γ", "program": "dft", "known_error": "In our tests on six simple semiconductors and halides, the electrons' coupling lay within 20% of the value that follows from measurements in five (listed by Devreese, arXiv:cond-mat/0004497) and was half of it in CuCl (whose measured phonon we took from memory), and holes, edges of d or f bands and compounds of Pb, Bi or Po weren't tested."}, "notes": ["Spin–orbit coupling is left out. Where an edge is made of the levels of Hg, other than s levels, it can change that carrier's mass severalfold, and the other values change with the mass.", "Masses are in electron masses, at the polar phonons' energy from each band edge, and α is the Fröhlich coupling. The model leaves out short-range forces, which can trap a carrier whatever its α.", "Here k is in the reciprocal vectors of the cell that is given.", "The remaining notes are on the crystal's structure and ground state.", "The gap in r²SCAN is typically 20 to 30% too narrow, by our tests."], "values": {"electron_frohlich_coupling": 2.39, "electron_polaron_binding_meV": 118, "electron_polaron_mass_m_e": 1.7, "hole_frohlich_coupling": 3.15, "hole_polaron_binding_meV": 168, "hole_polaron_mass_m_e": null, "mean_longitudinal_polar_phonon_meV": 50}, "structure": {"cell": {"a": 7.075, "b": 7.173, "c": 8.173, "alpha": 64.68, "beta": 66.87, "gamma": 67.11}, "sites": [["Hg", "2i", 0.1259, 0.3249, 0.3792], ["Hg", "2i", 0.3172, 0.173, 0.6335], ["Mo", "2i", 0.2004, 0.6219, 0.8787], ["Mo", "2i", 0.3098, 0.8728, 0.1367], ["O", "2i", 0.0344, 0.5, 0.8364], ["O", "2i", 0.0963, 0.0955, 0.1646], ["O", "2i", 0.2031, 0.7855, 0.0094], ["O", "2i", 0.2685, 0.6836, 0.3548], ["O", "2i", 0.3234, 0.7524, 0.6536], ["O", "2i", 0.3991, 0.3923, 0.9458], ["O", "2i", 0.4692, 0.0455, 0.8487]], "relaxed_in": "r²SCAN", "starting_structure": "a calculated one from the Materials Project"}, "ground_state": {"method": "r²SCAN", "program": "dft", "energy_above_hull_meV_per_atom": 0, "magnetic_order": "none"}, "notes_on_the_results": {"notes": ["ε∞ is 5.39 and ε₀ is 15.6, and 1/ε∞ − 1/ε₀, as a mean over directions, is 0.120. The longitudinal polar modes that screen most lie between 9 and 116 meV. One mean stands for them only roughly.", "Electrons, at the zone-boundary point k = (0.5, 0.5, 0): the conductivity mass is 1.0, and α uses ⟨√m⟩² = 1.1. Summed over the polar modes, α is 2.39, and with a mean phonon of 48 meV the length √(ħ/2mω) is 8.4 Å. The polaron is bound by 118 meV, and its mass is 1.7. With the band's anisotropy, the coupling adds to the polaron's mass, to first order, as α = 2.79 would in a round band. By direction and band, the masses run from about 0.47 to 2.7 or more, so one mass stands for them only roughly.", "Holes, at a point near k = (0.25, 0.25, −0.18): the conductivity mass is 2.0, and α uses ⟨√m⟩² = 2.1. Summed over the polar modes, α is 3.15, and with a mean phonon of 51 meV the length √(ħ/2mω) is 6.0 Å. The polaron is bound by 168 meV, and its mass is 4.7. With the band's anisotropy, the coupling adds to the polaron's mass, to first order, as α = 3.86 would in a round band. By direction and band, the masses run from about 0.87 to 9.5 or more, so one mass stands for them only roughly. The band is no ellipsoid, and by a rough estimate its warping could change the polaron's mass by over a fifth. So the polaron's mass counts as no value. At the zone-boundary point k = (0.5, 0.5, 0) the valence bands are within 0.04 eV of this edge, which a parabola with that conductivity mass wouldn't be, so the holes' values are rough.", "Each band within 0.12 eV of an edge is calculated out to 0.4 Å⁻¹ from it, and interpolated smoothly between the calculated directions. The conductivity mass is from the carriers' mean squared speed in those bands, by Boltzmann's weights. Their kT is set to two fifths of the phonons' energy, so that a parabolic band's current would be carried at that energy.", "For the coupling and the range of masses, a band is taken as a parabola in each direction, which understates α and the polaron's mass where it flattens further out. Where it doesn't reach the phonons' energy, the parabola is fitted where it comes nearest to that, and is rough. In the coupling, a split-off band counts by its Boltzmann factor at 300 K, or is left out if it's over 0.04 eV away and flat in some direction. A polaron's mass is the conductivity mass times the factor that Feynman's whole solution gives for the ellipsoid that best fits its band."]}, "run_times": {"this_property": ["r²SCAN DFPT Γ-point phonons, permittivity and Born charges with their ground state (22 atoms, 48 k-points, further k-points of its own for the field's response): 3.6 min on 16 vCPUs (Intel Xeon).", "r²SCAN single point with band energies, 3 runs (22 atoms, 36 k-points): from 16 s (bands at 30 k-points) to 56 s (bands at 393 k-points) on 16 vCPUs (Intel Xeon), summing to 95 s.", "r²SCAN single point with band energies (22 atoms, 36 k-points, bands at 1 k-point): 24 s on 4 vCPUs (Intel Xeon).", "r²SCAN single point with band energies (22 atoms, 36 k-points, bands at 393 k-points): 27 s on 16 vCPUs (Intel Xeon).", "Together these used 91 vCPU-minutes."]}}